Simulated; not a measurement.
{"formula": "La2Mn3Cu9P7", "space_group": "P-6", "property": "plasma frequency and Fermi velocity", "method": {"name": "r²SCAN", "program": "The DFT code and BoltzTraP2 26.3.1", "known_error": "In our tests on 28 metals, its plasma frequencies missed the measured ones by 13% in the median and were mostly too high, most of all in the magnets Fe and FeSn, at 1.7 and 2.6 times the measured."}, "notes": ["BoltzTraP2 interpolated the bands from 496 irreducible k-points. The sums over the Fermi surface are at 300 K, without spin–orbit coupling, averaged over magnetic domains. The plasma frequency is Drude's, unscreened. All electrons are taken to have one mean free path λ, which isn't calculated. Correlations that make electrons heavier are left out.", "These are the figures of the magnetic order that is given, and can change much with that order.", "The remaining notes are on the crystal's structure and ground state.", "r²SCAN can give a metal moments that are too large, or that the real one lacks, and can choose the wrong order."], "caution": "The crystal's structure or ground state is in some doubt; see the notes after the results.", "values": {"plasma_frequency_eV": 1.04, "rms_fermi_velocity_1e5_m_per_s": 2.95, "resistivity_times_mean_free_path_1e-16_ohm_m2": 140, "lowest_plasma_frequency_eV": 0.81, "highest_plasma_frequency_eV": 1.39, "resistivity_times_mean_free_path_along_best_axis_1e-16_ohm_m2": 80.8, "resistivity_times_mean_free_path_along_worst_axis_1e-16_ohm_m2": 222, "spin_polarisation_of_current_percent": -4}, "structure": {"cell": {"a": 9.596, "c": 3.894}, "sites": [["La", "1a", 0, 0, 0], ["La", "1d", "1/3", "2/3", 0.5], ["Mn", "3j", 0.4497, 0.212, 0], ["Cu", "3j", 0.0888, 0.7098, 0], ["Cu", "3k", 0.0345, 0.2811, 0.5], ["Cu", "3k", 0.5078, 0.4532, 0.5], ["P", "1f", "2/3", "1/3", 0.5], ["P", "3j", 0.076, 0.4464, 0], ["P", "3k", 0.2517, 0.2195, 0.5]], "relaxed_in": "r²SCAN", "starting_structure": "a measured one from the Crystallography Open Database"}, "ground_state": {"method": "r²SCAN", "program": "dft", "energy_above_hull_meV_per_atom": 0, "magnetic_order": "ferrimagnetic", "kind_of_order_is_decided_in_this_method": false}, "notes_on_the_results": {"notes": ["The plasma frequency is 0.81 eV in the ab plane and 1.39 along c, with a root mean square of 1.04.", "The resistivity times λ is 222 × 10⁻¹⁶ Ω m² in the ab plane and 80.8 along c, with a harmonic mean of 140.", "The mean plasma frequency is 0.72 eV for the majority spin and 0.75 eV for the minority spin, which add in squares. In these sums the two spins have 0.03 and 0.04 states per eV and atom, with root-mean-square velocities of 2.96 and 2.94 × 10⁵ m/s. With one relaxation time, the current's spin polarisation is 4%, in favour of the minority spin.", "The remaining notes are on the crystal's structure and ground state.", "The magnetic order is undecided, since the lowest states are too close to rank with confidence.", "A non-collinear magnetic order, of which none was calculated, is likely to be lower.", "In its magnetic order, a distortion shifts atoms by up to 0.03 Å, which is averaged out in the structure that is given."]}, "run_times": {"this_property": ["r²SCAN single point with band energies, 8 runs (21 atoms, 468 k-points, spin-polarised): from 3.5 min (bands at 160 k-points) to 5.6 min (bands at 72 k-points) on 16 vCPUs, summing to 33 min.", "BoltzTraP2, band interpolation and Boltzmann transport, 3 runs (21 atoms, 12 bands): from 3 s (72 irreducible k-points) to 4 s (496 irreducible k-points) on 4 vCPUs (AMD EPYC), summing to 10 s.", "Together these used 8.7 vCPU-hours."]}}